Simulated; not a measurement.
{"formula": "TaNi2B4", "space_group": "Immm", "property": "plasma frequency and Fermi velocity", "method": {"name": "r²SCAN", "program": "The DFT code and BoltzTraP2 26.3.1", "known_error": "In our tests on 28 metals, its plasma frequencies missed the measured ones by 13% in the median and were mostly too high, most of all in the magnets Fe and FeSn, at 1.7 and 2.6 times the measured."}, "notes": ["BoltzTraP2 interpolated the bands from 554 irreducible k-points. The sums over the Fermi surface are at 300 K, without spin–orbit coupling. The plasma frequency is Drude's, unscreened. All electrons are taken to have one mean free path λ, which isn't calculated. Correlations that make electrons heavier are left out."], "structure": {"cell": {"a": 3.028, "b": 3.182, "c": 12.459}, "sites": [["Ta", "2a", 0, 0, 0], ["Ni", "4j", 0.5, 0, 0.1879], ["B", "4i", 0, 0, 0.4261], ["B", "4j", 0.5, 0, 0.3537]], "relaxed_in": "r²SCAN", "starting_structure": "a calculated one from the Alexandria database"}, "values": {"plasma_frequency_eV": 4.16, "rms_fermi_velocity_1e5_m_per_s": 3.88, "resistivity_times_mean_free_path_1e-16_ohm_m2": 12.1, "lowest_plasma_frequency_eV": 2.74, "highest_plasma_frequency_eV": 5.11, "resistivity_times_mean_free_path_along_best_axis_1e-16_ohm_m2": 7.87, "resistivity_times_mean_free_path_along_worst_axis_1e-16_ohm_m2": 27.6}, "ground_state": {"method": "r²SCAN", "program": "dft", "energy_above_hull_meV_per_atom": 39, "magnetic_order": "none"}, "notes_on_the_results": {"notes": ["The plasma frequency is 5.11 eV along b, 4.29 along c and 2.74 along a, with a root mean square of 4.16. On their own k-mesh, these sums have 0.38 states per eV and atom at the Fermi level.", "The resistivity times λ is 7.87 × 10⁻¹⁶ Ω m² along b, 11.9 along c and 27.6 along a, with a harmonic mean of 12.1."]}, "run_times": {"this_property": ["r²SCAN single point with band energies, 2 runs (7 atoms, 800 k-points): 14 s (bands at 192 k-points) and 19 s (bands at 320 k-points) on 4 vCPUs (AMD EPYC).", "r²SCAN single point with band energies (7 atoms, 800 k-points, bands at 554 k-points): 7 s on 16 vCPUs (AMD EPYC).", "BoltzTraP2, band interpolation and Boltzmann transport, 2 runs (7 atoms, 3 bands): 5 s (192 irreducible k-points) and 6 s (554 irreducible k-points) on 4 vCPUs (Intel Xeon).", "Together these used 4.8 vCPU-minutes."]}}